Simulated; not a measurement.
{"formula": "YAlC", "space_group": "Cmcm", "property": "phonon-limited electrical resistivity", "method": {"name": "Harmonic phonons and their coupling to the electrons by linear response in r²SCAN, without spin–orbit coupling, and then the Boltzmann equation, whose result our own script scales to the converged plasma energy", "program": "dft", "known_error": "In our tests it gave 0.35 to 1.6 times the measured resistivities of 37 compounds, and typically 0.85 times."}, "notes": ["The mesh of phonons stands for a supercell 15 Å wide. The electrons' smearing of 0.4 eV, with which the phonons were calculated, can hide a weak charge-density wave. For the sums over the Fermi surface, the phonons and their coupling were interpolated onto a much denser mesh.", "The resistivity that is given without an axis is the inverse of the conductivity's mean over directions, the mean free path is a mean too, and the plasma energy a root mean square.", "In our tests on 20 superconductors, λ in r²SCAN was typically 1.5 times the value inferred from experiment."], "values": {"resistivity_300K_microohm_cm": 22, "resistivity_by_axis_300K_microohm_cm": {"a": 32, "b": 29, "c": 14}, "resistivity_rise_300K_percent_per_K": 0.46, "resistivity_77K_microohm_cm": 1.9, "resistivity_of_8nm_wire_along_best_of_three_axes_300K_microohm_cm": 41, "current_weighted_mean_free_path_300K_nm": 20, "drude_lifetime_300K_fs": 29, "electronic_thermal_conductivity_by_wiedemann_franz_300K_W_per_m_K": 33, "plasma_energy_eV": 2.8, "plasma_energy_by_axis_eV": {"a": 2.4, "b": 2.5, "c": 3.4}, "root_mean_square_fermi_speed_1e6_m_per_s": 0.63, "states_of_both_spins_at_fermi_level_per_eV_per_atom": 0.12, "electron_phonon_coupling_lambda": 0.18, "transport_electron_phonon_coupling": 0.18, "phonon_energy_below_which_half_of_the_transport_coupling_lies_meV": 33, "phonon_energy_below_which_half_of_the_resistivity_at_77K_lies_meV": 18}, "structure": {"cell": {"a": 3.401, "b": 11.404, "c": 5.036}, "sites": [["Y", "4c", 0, 0.1723, 0.25], ["Al", "4c", 0, 0.4293, 0.25], ["C", "4c", 0, 0.8277, 0.25]], "relaxed_in": "r²SCAN+rVV10", "starting_structure": "a calculated one from the Materials Cloud three-dimensional crystals database, as copied in the data set Massive Atomic Diversity"}, "ground_state": {"method": "r²SCAN+rVV10", "program": "dft", "energy_above_hull_meV_per_atom": 4, "magnetic_order": "none"}, "notes_on_the_results": {"notes": ["The values aren't for the structure given, but for the one to which it relaxes again in r²SCAN without dispersion forces, where its volume is 0.7% larger.", "In μΩ cm, the resistivity is 1207 times the transport coupling, λ_tr, over the square of the plasma energy in eV, times 0.81 for how fully 300 K excites the phonons, and times 0.97 for the rest: the current favours the states that scatter least, and the bands change within kT of the Fermi level. The rise with temperature and the value at 77 K are by Ziman's formula, which at 77 K lay 10 to 80% above the full Boltzmann equation in our tests.", "The wire is a square one along c, the best of three directions at right angles, whose walls scatter every electron diffusely. Wires in other directions may differ: in our two tests on cubic metals, they gave up to 7% more in NiAl, and about twice as much in ReO₃.", "The mean free path isn't scaled to the converged plasma energy, and its convergence with the mesh for the Fermi surface wasn't checked. With an eighth of the points on the mesh for the Fermi surface, the resistivity comes out 1% lower, and changes by up to 2% along single directions, and the wire's differs by under 1%. The full mesh's density of states is within 3% of the converged one. The phonons' own mesh wasn't refined. At q = (0, 0, 0.5), q = (0, 1, 0.5) and q = (0.5, 0.5, 0.5) in the reciprocal axes of the cell that is given, where a distortion would double the primitive cell, the phonons are merely interpolated, so an instability there could be missed."]}, "run_times": {"this_property": ["r²SCAN single point, 2 runs (6 atoms): 6 s (120 k-points) and 34 s (900 k-points) on 4 vCPUs.", "r²SCAN relaxation (6 atoms, 384 k-points, 6 steps): 40 s on 4 vCPUs (Intel Xeon).", "r²SCAN DFPT electron–phonon coupling with its ground state, Boltzmann resistivity and Eliashberg equations (6 atoms, 288 k-points, 36-point q-mesh, 7,776-point fine k- and q-mesh): 6.3 min on 60 vCPUs (Intel Xeon).", "Together these used 6.4 vCPU-hours."]}}